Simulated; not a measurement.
{"formula": "C14H22CoN4O12", "space_group": "P-1", "property": "orbital make-up of the electronic states", "method": {"name": "r²SCAN+rVV10, with Löwdin's projections of the states", "program": "our DFT code", "known_error": "In our tests on 61 crystals, our DFT code and VASP agreed within 0.05 eV on a centre and 1 point on a share nine times in ten, but another choice of orbitals often changes a share by 10 to 60% of itself, and typically moves a centre by 0.1 eV, or by 0.3 for an early metal's d and 0.7 for a metal's p."}, "notes": ["Our DFT code projects the states on free atoms' orbitals, made orthogonal by Löwdin's method, and our own script averages over energy, so counts and shares are approximate.", "A shell's centre is the mean energy of the middle 80% of its filled states, over all its element's atoms, and its marks are the means around their 10% and 90% points. Its count includes its share of the bonds, so a formally empty shell has one too.", "Energies are from the valence-band top, and states are counted down to −12 eV. A shell may have gaps between its marks, so its centre is a mean and needn't be a level. Weight in a distant band can pull a mark far out, and the centre too.", "The shares of the highest filled and the lowest empty state are means over any states that are degenerate with them. Those within 0.3 eV can differ, since a flatter band nearby can outweigh that state.", "The rest of the states lies in shells that aren't named, such as most elements' outer s, or in no orbital, as between the atoms. Most metals' empty p shells aren't projected on, so their neighbours' counts and shares take in part of that weight.", "The remaining notes are on the crystal's structure and ground state.", "Without a U, the gap in r²SCAN+rVV10 of a compound with moments on an open d shell can be several times too narrow.", "r²SCAN+rVV10 can choose the wrong magnetic order, or give one to a crystal that really has none."], "caution": "Some of these results are doubtful; see the notes after them.", "structure": {"cell": {"a": 6.802, "b": 8.727, "c": 9.071, "alpha": 65.7, "beta": 87.14, "gamma": 72.75}, "sites": [["N", "2i", 0.1317, 0.8458, 0.874], ["N", "2i", 0.2734, 0.7005, 0.7276], ["H", "2i", 0.0298, 0.123, 0.5717], ["H", "2i", 0.2106, 0.0064, 0.4792], ["H", "2i", 0.2087, 0.6773, 0.3752], ["H", "2i", 0.2376, 0.3733, 0.1679], ["H", "2i", 0.3199, 0.0831, 0.079], ["H", "2i", 0.3142, 0.6761, 0.6255], ["H", "2i", 0.311, 0.1401, 0.7229], ["H", "2i", 0.3385, 0.2311, 0.5123], ["H", "2i", 0.4012, 0.8777, 0.1066], ["H", "2i", 0.4443, 0.6342, 0.3884], ["H", "2i", 0.4992, 0.017, 0.6395], ["Co", "1a", 0, 0, 0], ["C", "2i", 0.1293, 0.6156, 0.1376], ["C", "2i", 0.1765, 0.669, 0.9687], ["C", "2i", 0.1843, 0.0304, 0.5887], ["C", "2i", 0.1915, 0.8618, 0.7282], ["C", "2i", 0.2666, 0.5754, 0.8786], ["C", "2i", 0.3439, 0.1094, 0.6177], ["C", "2i", 0.3512, 0.3845, 0.924], ["O", "2i", 0.0499, 0.7326, 0.1861], ["O", "2i", 0.1716, 0.4492, 0.2333], ["O", "2i", 0.2845, 0.9877, 0.0667], ["O", "2i", 0.3285, 0.283, 0.069], ["O", "2i", 0.3239, 0.6572, 0.447], ["O", "2i", 0.4406, 0.3331, 0.8221]], "relaxed_in": "r²SCAN+rVV10", "starting_structure": "a measured one from the Crystallography Open Database"}, "values": {"filled_shells": {"N 2p": {"electrons_per_atom": 3.5, "centre_eV": -5.99, "lower_mark_eV": -10.6, "upper_mark_eV": -2.7}, "H 1s": {"electrons_per_atom": 0.5, "centre_eV": -6.66, "lower_mark_eV": -10.5, "upper_mark_eV": -3.8}, "Co 3d": {"electrons_per_atom": 7.2, "centre_eV": -1.71, "lower_mark_eV": -5.1, "upper_mark_eV": -0.1}, "C 2p": {"electrons_per_atom": 2.3, "centre_eV": -6.01, "lower_mark_eV": -9.7, "upper_mark_eV": -2.5}, "O 2p": {"electrons_per_atom": 4.8, "centre_eV": -4.93, "lower_mark_eV": -9.1, "upper_mark_eV": -2.3}}, "shares_within_0.3_eV_of_the_valence_band_top_percent": {"Co 3d": 93, "C 2p": 3, "O 2p": 2, "the rest": 1}, "shares_within_0.3_eV_of_the_conduction_band_bottom_percent": {"C 2p": 43, "O 2p": 24, "Co 3d": 19, "N 2p": 10, "H 1s": 1, "the rest": 3}, "shares_of_the_highest_filled_state_percent": {"Co 3d": 90, "C 2p": 5, "O 2p": 3, "N 2p": 1, "H 1s": 1, "the rest": 1}, "shares_of_the_lowest_empty_state_percent": {"Co 3d": 92, "O 2p": 4, "C 2p": 2, "N 2p": 1, "the rest": 1}, "other_spins_edge_below_the_valence_band_top_eV": 0.42, "other_spins_edge_above_the_conduction_band_bottom_eV": 0.07, "top_and_bottom_have_opposite_spins": false}, "ground_state": {"method": "r²SCAN+rVV10", "program": "our DFT code", "energy_above_hull_meV_per_atom": 113, "magnetic_order": "ferromagnetic", "kind_of_order_is_decided_in_this_method": false}, "notes_on_the_results": {"notes": ["What a shell has below the lowest energy that is counted, as in the 2s bands of N, O and F, is left out, so its count can be short. That limit may run through a band here, so the marks and centres of N 2p and H 1s may depend on it.", "The remaining notes are on the crystal's structure and ground state.", "Its volume ends 8% smaller than in the measured structure from which it began. The calculation leaves out thermal and zero-point expansion.", "The magnetic order is undecided, since the lowest states are too close to rank with confidence."]}, "run_times": {"this_property": ["Our DFT code, r²SCAN+rVV10 single point with density of states (53 atoms, 48 k-points, 504-point k-mesh for the density of states, spin-polarised): 10 min on 16 vCPUs (AMD EPYC)."]}}